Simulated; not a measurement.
{"formula": "C15H17NO", "space_group": "P2_1", "property": "relaxed structure and formation energy", "method": {"name": "r²SCAN+rVV10", "program": "dft", "known_error": "On molecular and organic crystals with hydrogen in our tests, none with a Hubbard U, it put 14 formation energies 0.1 eV per atom below their measured enthalpies, and made volumes 5% too small, on average. Its competing phases and elements may have used any of our builds. Put on one zero, their energies agreed within 0.13 meV per atom in nine of ten, but about one magnetic run in fifty ended in another state."}, "notes": ["The hull is built from a list of measured and predicted phases of these elements, in the same method. Most of those were relaxed by a learned potential and then loosely by DFT, which in a few left the potential's cell as it was.", "The formation energy leaves out zero-point energy, which matters with so much hydrogen.", "The cohesive energy is relative to free atoms, and not to free molecules.", "An organic compound can lie far above the hull and still keep, since its bonds change only over high barriers.", "The groups are judged by their atoms' distances, and leave out bonds to metals.", "A label such as C1 counts that element's sites, in the structure's order.", "The formation energy is relative to graphite, H₂ molecules, O₂ molecules and N₂ molecules.", "Our list of phases has no other structure of this formula, so none was compared.", "In a crystal of molecules, the gap in r²SCAN+rVV10 was typically 35 to 45% narrower than by G₀W₀ in our tests."], "values": {"formation_energy_eV_per_atom": -0.036, "energy_above_hull_meV_per_atom": 217, "cohesive_energy_eV_per_atom": 4.83, "band_gap_eV": 3.85, "gap_is_direct": false, "least_direct_gap_eV": 3.92, "density_g_per_cm3": 1.27, "volume_Å3_per_atom": 8.75, "magnetic_order": "none", "covalent_groups_of_non_metals_per_formula_unit": {"C15H17NO": 1}, "dimensions_of_bonding": 0, "is_polar": true, "nearest_neighbours_Å": {"C–H": 1.08, "C–O": 1.21, "C–C": 1.34, "C–N": 1.38}, "neighbours": {"C1 and C5": "1 H at 1.08 Å and 2 C (1 at 1.34 and 1 at 1.52 Å) (C–C–C 93 to 95°)", "C2": "1 H at 1.09 Å, 1 N at 1.49 Å and 2 C at 1.52 and 1.55 Å", "C3": "1 O at 1.21 Å, 1 N at 1.38 Å (O–C–N 131°) and 1 C at 1.54 Å", "C4, C9 and C13": "3 H at 1.09 Å and 1 C at 1.53 to 1.54 Å", "C6": "1 H at 1.09 Å and 3 C (1 at 1.52, 1 at 1.54 and 1 at 1.55 Å)", "C7": "2 C at 1.40 and 1.41 Å and 1 N at 1.42 Å", "C8, C12, C14 and C15": "1 H at 1.08 to 1.09 Å and 2 C at 1.39 to 1.40 Å (C–C–C 119 to 122°)", "C10": "4 C (2 at 1.53 and 2 at 1.54 Å)", "C11": "3 C (1 at 1.40, 1 at 1.41 and 1 at 1.53 Å)", "H1, H2, H3, H4, H5, H6, H7, H8, H9, H10, H11, H12, H13, H14, H15, H16 and H17": "1 C at 1.08 to 1.09 Å", "O": "1 C at 1.21 Å", "N": "3 C (1 at 1.38, 1 at 1.42 and 1 at 1.49 Å)"}, "lowest_mixture_of_other_formulas": [{"formula": "CH4", "space_group": "I-43m", "share_of_atoms": 0.441, "formation_energy_eV_per_atom": -0.258, "structure_is_from": "the Materials Project"}, {"formula": "C", "share_of_atoms": 0.353}, {"formula": "NH3·H2O", "space_group": "Pbca", "share_of_atoms": 0.206, "formation_energy_eV_per_atom": -0.675}], "energy_above_that_mixture_meV_per_atom": 217}, "structure": {"cell": {"a": 8.413, "b": 5.717, "c": 13.063, "beta": 108.82}, "sites": [["C", "2a", 0.0099, -0.0092, 0.3972], ["C", "2a", 0.0315, 0.9908, 0.2857], ["C", "2a", 0.0894, 0.8008, 0.7834], ["C", "2a", 0.136, 0.3794, 0.0363], ["C", "2a", 0.1529, 0.549, 0.642], ["C", "2a", 0.1563, 0.5637, 0.7586], ["C", "2a", 0.2255, 0.3518, 0.2866], ["C", "2a", 0.2577, 0.457, 0.3877], ["C", "2a", 0.2944, 0.0101, 0.1139], ["C", "2a", 0.301, 0.2785, 0.1127], ["C", "2a", 0.3374, 0.376, 0.227], ["C", "2a", 0.404, 0.5832, 0.4344], ["C", "2a", 0.4365, 0.3493, 0.0642], ["C", "2a", 0.4857, 0.5, 0.2774], ["C", "2a", 0.4811, 0.1016, 0.6212], ["H", "2a", 0.0293, 0.35, 0.0643], ["H", "2a", 0.081, 0.8378, 0.2568], ["H", "2a", 0.0971, 0.9627, 0.4778], ["H", "2a", 0.109, 0.2981, 0.9568], ["H", "2a", 0.1486, 0.5678, 0.0277], ["H", "2a", 0.1644, 0.4379, 0.4284], ["H", "2a", 0.1899, 0.9449, 0.1376], ["H", "2a", 0.2487, 0.4685, 0.8226], ["H", "2a", 0.2497, 0.588, 0.6063], ["H", "2a", 0.2796, 0.9447, 0.0327], ["H", "2a", 0.3649, 0.1972, 0.586], ["H", "2a", 0.4106, 0.9384, 0.1697], ["H", "2a", 0.3992, 0.2854, 0.9811], ["H", "2a", 0.4294, 0.6651, 0.5129], ["H", "2a", 0.422, 0.0205, 0.7637], ["H", "2a", 0.4488, 0.5389, 0.0623], ["H", "2a", 0.4404, 0.7765, 0.8925], ["O", "2a", 0.1486, 0.9917, 0.8139], ["N", "2a", 0.0735, 0.2212, 0.2479]], "relaxed_in": "r²SCAN+rVV10", "before_relaxation": {"source": "a measured one from the Crystallography Open Database", "space_group": "P2_1", "cell": {"a": 8.514, "b": 5.808, "c": 13.313, "beta": 108.29}, "sites": [["C", "2a", 0.011, 0, 0.3962], ["C", "2a", 0.035, 0.9988, 0.2874], ["C", "2a", 0.0842, 0.8036, 0.7802], ["C", "2a", 0.1398, 0.3823, 0.0419], ["C", "2a", 0.1477, 0.5565, 0.6415], ["C", "2a", 0.1503, 0.5706, 0.756], ["C", "2a", 0.2271, 0.3551, 0.2879], ["C", "2a", 0.2593, 0.4563, 0.3868], ["C", "2a", 0.2945, 0.0187, 0.117], ["C", "2a", 0.3022, 0.2829, 0.116], ["C", "2a", 0.3374, 0.3791, 0.2287], ["C", "2a", 0.403, 0.58, 0.4321], ["C", "2a", 0.4367, 0.3518, 0.0679], ["C", "2a", 0.483, 0.5014, 0.2776], ["C", "2a", 0.4841, 0.0996, 0.623], ["H", "2a", 0.0488, 0.3444, 0.0694], ["H", "2a", 0.0721, 0.8541, 0.2609], ["H", "2a", 0.0832, 0.9709, 0.4655], ["H", "2a", 0.1174, 0.3159, 0.9711], ["H", "2a", 0.1495, 0.5499, 0.038], ["H", "2a", 0.1812, 0.4402, 0.424], ["H", "2a", 0.2007, 0.9698, 0.1397], ["H", "2a", 0.2315, 0.4795, 0.8128], ["H", "2a", 0.2305, 0.5799, 0.6085], ["H", "2a", 0.2804, 0.9597, 0.0457], ["H", "2a", 0.3835, 0.1807, 0.5925], ["H", "2a", 0.3974, 0.958, 0.1661], ["H", "2a", 0.408, 0.2932, 0.9954], ["H", "2a", 0.4237, 0.65, 0.4995], ["H", "2a", 0.4378, 0.0179, 0.7587], ["H", "2a", 0.4454, 0.52, 0.0673], ["H", "2a", 0.4572, 0.7863, 0.8896], ["O", "2a", 0.1426, 0.9911, 0.8101], ["N", "2a", 0.0764, 0.2251, 0.2499]]}}, "measured": ["Measured at 100 K: a = 8.514 Å, b = 5.808 Å, c = 13.313 Å and β = 108.29° (Journal of the American Chemical Society, 2011; COD 4107019). The relaxed volume is 4.9% smaller. In the measured cell, the relaxed fractional coordinates put every atom but H within 0.08 Å of its measured place, and every H within 0.21 Å. A measured place of H is often rough, above all where it was found with X-rays, which hardly see H and put it too near the atom that it is bonded to."], "notes_on_the_results": {"notes": ["DFT reaches this structure both by itself and after a learned potential has taken the relaxation's first steps. No distortion of lower symmetry was looked for, except any that an order of spins or orbitals brings, so the crystal may be unstable against one.", "The strongest bonds, judged by their lengths, form separate C₁₅H₁₇ON groups, and the shortest contact between those is H–H at 2.10 Å. Between atoms other than H it is C–O at 3.29 Å.", "No moments survive from a start with parallel spins.", "The band gap is indirect, from the zone-boundary point k = (0, 0, 0.5) to the zone-boundary point k = (0.5, 0, 0). The least direct gap lies at a point near k = (0.42, 0, 0.08). Here k is in the reciprocal axes of the conventional cell."]}, "run_times": {"relaxation_and_ground_state": ["The learned potential PET-MAD, first guess at the structure, which DFT may not use (68 atoms): 69 s on 4 vCPUs (AMD EPYC).", "r²SCAN+rVV10 single point, 2 runs (68 atoms, 18 k-points, spin-polarised): 20 to 21 s each on 16 vCPUs (AMD EPYC).", "r²SCAN+rVV10 relaxation, 4 runs (68 atoms): from 22 s (12 k-points, 5 steps) to 37 s (18 k-points, 13 steps) on 16 vCPUs, summing to 2.1 min.", "r²SCAN+rVV10 single point with band energies, 3 runs (68 atoms, 18 k-points): from 19 s (bands at 11 k-points) to 35 s (bands at 56 k-points) on 16 vCPUs (AMD EPYC), summing to 82 s.", "Together these used 71 vCPU-minutes."]}}